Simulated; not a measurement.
{"formula": "GaAlSb2", "space_group": "R3m", "property": "point defect", "of": {"defect": "interstitial Al"}, "method": {"name": "r²SCAN+rVV10 supercell at one k-point, searched from several starting structures in PBEsol, corrected for its size, and set against HSE06's band edges", "program": "VASP 6.6.1, with our DFT code for the band edges and the permittivity, and pydefect 0.10.1 for the correction", "known_error": "This sort of defect wasn't checked systematically, but donors' levels deeper than 0.1 eV were 0.4 eV from measured ones on average, and anion vacancies' 0.6 eV; formation energies were 0.5 eV off for Schottky and Frenkel pairs, nearly all in halides, and a like calculation of neutral oxygen vacancies was 0.8 eV off."}, "notes": ["Charges from +3 to +1 were calculated, in a supercell of 48 atoms whose images lie 11.5 Å apart. There, at one mean-value k-point, away from Γ, VASP relaxed 18 defect structures with PBEsol, and then, with r²SCAN+rVV10, the best at each charge that the defect held. A relaxation stops, often at its first step in the second functional, once it is predicted to gain under 4 meV more in the first or 8 meV in the second, and that gain is counted. One that runs out of steps may have up to 50 meV left. The size correction (after Kumagai and Oba) uses a static permittivity of 13.6 to 13.8 by axis.", "Only its likeliest places were calculated, so a lower one may have been missed. Only the nearest neighbours are listed, so longer bonds may be left out.", "The remaining notes are on the crystal's structure and ground state.", "Without spin–orbit coupling, a narrow gap in r²SCAN+rVV10 of a compound of Sb, Te, Hg or Tl can be too wide as well as too narrow.", "With spin–orbit coupling a gap in r²SCAN+rVV10 is usually too narrow, so it needn't be nearer the real one than the gap without."], "caution": "Some of these results are doubtful; see the notes after them.", "values": {"host_band_gap_eV": 1.05, "stable_charges": [1, 0], "further_charges_may_be_stable": true, "transition_levels": [{"charges": "+1/0", "above_valence_band_eV": 1.04, "below_conduction_band_eV": 0.01, "kind": "shallow donor"}], "formation_energy_with_fermi_level_at_valence_band_top_eV": {"+1": 1.06, "0": 2.1}, "formation_energy_with_fermi_level_in_mid_gap_eV": 1.59, "growth_for_these_energies": {"favours_the_defect": "most", "chemical_potentials_from_elements_at_0_K_eV": {"Al": -0.06}, "in_equilibrium_with": ["elemental Ga", "solid AlSb from the Materials Project"]}, "opposite_growth": {"chemical_potentials_from_elements_at_0_K_eV": {"Al": -0.47}, "in_equilibrium_with": ["elemental Sb", "solid GaSb from the Materials Project"], "adds_to_formation_energy_eV": 0.41}}, "structure": {"cell": {"a": 4.338, "c": 21.234}, "sites": [["Ga", "3a", 0, 0, 0], ["Al", "3a", 0, 0, 0.4997], ["Sb", "3a", 0, 0, 0.1246], ["Sb", "3a", 0, 0, 0.6253]], "relaxed_in": "r²SCAN+rVV10", "starting_structure": "a calculated one from the Materials Project"}, "ground_state": {"method": "r²SCAN+rVV10", "program": "our DFT code", "energy_above_hull_meV_per_atom": 3, "magnetic_order": "none"}, "notes_on_the_results": {"notes": ["Aligned by the mean electrostatic potential, HSE06's valence-band top lies 0.17 eV below r²SCAN+rVV10's, and its conduction-band bottom 0.19 eV above r²SCAN+rVV10's, whose gap is 0.68 eV with the supercell's settings. These values leave out spin–orbit coupling, which narrows the ground state's gap by 0.21 eV. Unless it is said below, a deep level stays put while those edges move, so its depth changes by that edge's shift.", "The level (+1/0) is shallow: no supercell had that charge, and a hydrogen-like model with a calculated band mass of 0.09 free-electron masses binds it by under 0.01 eV.", "At a charge of +1, it has 4 Sb at 2.63 to 2.73 Å and 1 Ga at 2.78 Å, and one Ga atom has moved 2.7 Å away from it.", "These energies put the crystal 3 meV per atom above its competing phases of other formulas, which is within the functional's error, so it is taken as level with them, which narrows the chemical potentials' range or fixes them. From its element at 0 K, whatever else that would form, it costs 0.06 eV less.", "No run was made at a charge of 0, so a deeper state there isn't ruled out. No run was made at a negative charge, since the search stops where PBEsol shows no level of the defect's own for more electrons, so such a state isn't ruled out. At charges of +3 and +1, eight of the structures began with this Al exchanged with a nearby Ga, or in a further void, between cations. Low-lying results were relaxed at neighbouring charges too. The promising ones were relaxed with r²SCAN+rVV10 too, and were to count only where they lay over 0.05 eV below the best other structure. In VASP's runs with r²SCAN+rVV10, those led to a lower structure than the rest of the search did, by 1.12 eV at +1. At +1 this Al has taken the place of one Ga, and lies 0.12 Å from that site. So the defect is there really Al on Ga's site, with an interstitial Ga 2.78 Å away. At +1 that Ga has 4 Al at 2.75 to 2.79 Å and 6 Sb at 3.09 to 3.14 Å. No barrier between the forms was calculated, so a higher one may persist, with other levels. With a shallow or a trapped carrier, the defect keeps the form that it has at the charge which binds that carrier. The distortions that might trap a carrier at +1 were sought only on the Al and the atoms nearest it, which needn't include the displaced Ga. Once this Al has the site of one Ga, and that atom lies about 4.8 Å away or more, the two are taken as separate defects, and aren't counted here. Those may together cost less.", "With the Fermi level at the valence-band top, the formation energy is 2.43 eV at a charge of +3 and 2.21 eV at +2. By these runs those charges are never stable, and in a larger cell the defect may not keep them."]}, "run_times": {"this_property": ["Our DFT code, r²SCAN single point, 2 runs (4 atoms): 5 s (108 k-points) and 8 s (392 k-points) on 4 vCPUs (AMD EPYC).", "Our DFT code, r²SCAN single point with band energies, 4 runs (4 atoms, 196 k-points): from 6 s (bands at 4 k-points) to 12 s (bands at 98 k-points) on 4 vCPUs, summing to 32 s.", "Our DFT code, HSE06 single point with band energies (4 atoms, 108 k-points, bands at 1 k-point): 20 s on 16 vCPUs (AMD EPYC).", "Our DFT code, r²SCAN DFPT Γ-point phonons, permittivity and Born charges with their ground state (4 atoms, 392 k-points, further k-points of its own for the field's response): 2.6 min on 4 vCPUs (Intel Xeon 6975P-C).", "pydefect, finite-size charge corrections, 22 runs: 2 to 4 s each on 4 vCPUs, summing to 53 s.", "Its runs, timed or not, include those on the perfect crystal, and any on an element, but not those behind its hull of competing phases."]}}